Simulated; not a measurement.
{"material": "amorphous Si₇₂Ca₂₈ oxynitride with 32% N", "nominal_atomic_percent": {"Ca": 11.28, "N": 19.11, "O": 40.61, "Si": 29.0}, "how_its_cells_were_made": "The learned potential PET-MAD-S 1.6 cooled 6 melts of about 101 atoms (starting temperature 3600 to 4200 K) at 80 to 93 K/ps, with its pressure corrected to DFT's, to 45% of their starting temperature, and then to 300 K in a few ps. VASP, in r²SCAN+rVV10 without spin, then relaxed each glass's atoms and volume at 0 K. Springs kept the hot anions from pairing. So fast a quench leaves more disorder than a real glass has, and the composition may really crystallise or unmix.", "cell": "Number 1 of 6. One cell's values scatter about the glass's.", "atoms_in_the_cell": {"Ca": 12, "N": 20, "O": 42, "Si": 30}, "structure": {"method": "A learned potential's quench, last relaxed in r²SCAN+rVV10 by our DFT code.", "cubic_cell_side_angstrom": 11.123, "positions_angstrom": {"Ca": [[4.1, 5.89, 1.91], [8.26, 2.07, 5.33], [3.73, 9.91, 7.85], [10.22, 8.25, 9.42], [10.57, 3.79, 9.23], [4.89, 4.08, 4.55], [7.36, 3.03, 8.67], [7.08, 7.82, 5.7], [2.54, 0.12, 10.95], [10.64, 6.36, 4.97], [10.85, 7.03, 1.31], [7.37, 6.28, 10.17]], "N": [[9.58, 5.47, 2.81], [6.74, 4.73, 2.83], [1.07, 0.59, 7.15], [3.74, 1.82, 7.12], [4.53, 1.05, 2.6], [7.89, 9.84, 6.41], [3.39, 5.28, 10.8], [8.72, 5.06, 8.9], [7.71, 9.51, 1.73], [2.89, 3.18, 3.67], [0.47, 3.29, 2.23], [2.59, 2.14, 0.95], [1.73, 6.06, 5.97], [4.98, 3.09, 9.41], [5.7, 1.75, 4.99], [1.61, 9.61, 9.16], [1.09, 6.97, 10.31], [5.77, 8.26, 10.27], [9.18, 0.58, 0.89], [1.07, 10.05, 4.74]], "O": [[11.09, 3.97, 4.44], [3.45, 11.0, 5.38], [10.53, 11.09, 9.5], [7.59, 1.3, 7.3], [3.18, 8.46, 0.03], [8.71, 6.48, 6.3], [10.1, 8.98, 0.43], [5.47, 10.91, 6.8], [7.85, 6.75, 1.23], [10.25, 10.12, 2.77], [7.43, 1.0, 3.09], [1.65, 4.96, 8.61], [5.64, 10.28, 3.62], [10.02, 0.22, 5.59], [6.84, 10.41, 8.87], [0.87, 4.33, 11.0], [3.18, 8.4, 5.46], [3.14, 9.68, 3.06], [5.98, 4.76, 0.13], [1.42, 3.31, 6.72], [5.34, 5.72, 8.95], [4.1, 0.37, 9.41], [0.43, 7.79, 3.27], [2.27, 2.17, 9.04], [10.67, 5.0, 7.07], [9.92, 8.75, 5.03], [8.12, 8.08, 9.04], [4.62, 10.2, 0.93], [7.38, 7.27, 3.47], [8.23, 3.89, 6.51], [3.33, 7.66, 8.64], [4.4, 6.35, 6.59], [4.75, 3.53, 1.95], [9.13, 2.7, 2.92], [5.39, 7.87, 1.72], [9.12, 2.2, 9.77], [0.25, 1.84, 10.96], [3.84, 6.14, 4.11], [7.26, 2.62, 1.04], [0.87, 1.6, 4.54], [10.56, 9.59, 7.45], [5.77, 8.15, 7.73]], "Si": [[4.8, 8.69, 0.35], [3.98, 1.9, 8.91], [7.05, 10.95, 7.33], [3.18, 6.7, 5.47], [1.86, 5.43, 10.18], [2.06, 2.0, 7.42], [0.53, 0.38, 5.49], [10.22, 3.93, 2.99], [4.7, 6.93, 8.09], [8.3, 1.68, 1.89], [9.25, 9.98, 1.42], [9.5, 9.86, 6.18], [4.44, 10.49, 2.51], [8.94, 5.18, 7.24], [1.24, 3.02, 3.8], [5.9, 0.82, 3.62], [0.46, 10.56, 8.35], [3.55, 2.42, 2.29], [1.14, 2.9, 0.74], [6.72, 8.82, 9.06], [4.62, 0.93, 5.99], [11.0, 9.17, 3.83], [4.73, 4.59, 10.09], [7.08, 8.07, 2.0], [9.95, 1.11, 10.56], [6.29, 3.85, 1.49], [2.73, 9.73, 4.64], [2.21, 8.14, 9.83], [7.95, 5.86, 2.68], [1.18, 4.93, 7.03]]}}, "density": {"method": "The volume that VASP's r²SCAN+rVV10 gave after the learned potential's quench.", "known_error": "It was 4% from the measured density (root mean square) in 45 oxide glasses and dense films.", "g_per_cm3": 2.75}, "thermal_conductivity": {"method": "Calculated by the harmonic theory of Allen and Feldman, in r²SCAN+rVV10 without spin, by our plane-wave PAW DFT code. That relaxed the cell's atoms again at its volume, to 0.003 eV/Å, and found its force constants by perturbation theory, at 500 eV and Γ. They were interpolated to 4×4×4 wavevectors, with the long-ranged forces of the Born charges. A mode's diffusivity sums its couplings to the others by the heat flux, and we gave that sum's delta function a Gaussian's standard deviation of 1.4 meV, which is four spacings of the lower half of the modes. The modes have Bose–Einstein statistics, and the structure is frozen at every temperature. Anharmonicity, the long free paths of sound waves, any electrons' heat and a film's interfaces are left out.", "known_error": "It usually reads low, and it failed its check on films. For about 55 bulk oxide glasses at room temperature, it gave a median 0.8 of the measured value, and 0.65 to 1.1 for eight in ten. About a quarter of those were measured as diffusivities, which we multiplied by our own heat capacities. For 19 oxide and nitride films the median was 0.8 too, but that range was 0.5 to 1.6, and it predicted the changes between one laboratory's films no better than assuming none. In–Zn and In–Ga–Zn oxides read 0.45 to 0.75, and no oxide of Hf or Zr could be checked. Other temperatures are nearly unchecked, and the cold values can be much lower still, as Si₃N₄'s was at 100 K.", "at_300_k_w_per_m_k": 0.97, "along_x_y_and_z_at_300_k_w_per_m_k": [1.01, 1.02, 0.88], "by_temperature_w_per_m_k": {"100 K": 0.473, "150 K": 0.67, "200 K": 0.805, "250 K": 0.9, "300 K": 0.97, "400 K": 1.06, "500 K": 1.12, "600 K": 1.16}}, "dielectric_response": {"method": "Perturbation theory in r²SCAN+rVV10 by our DFT code, on a shifted 2×2×2 mesh, with the ions' part from the harmonic modes at Γ. One soft mode can dominate that part in a cell.", "known_error": "These weren't themselves checked against measurements. In 356 oxide cells both constants were a median 2% above those of a method in VASP, whose static constant erred by about 25% against measured oxides. That one was 1.6 to 1.8 times too high for five of nine films with much La or Zr, and only 0.4 to 0.6 of the four highest measured constants, those of Nb₂O₅, SrTa₂O₆, LaLuO₃ and a bismuth borate.", "electronic_dielectric_constant": 2.97, "static_dielectric_constant": 8.0, "mean_born_charges_e": {"Ca": 2.36, "N": -2.17, "O": -1.89, "Si": 3.15}}, "run_times": ["r²SCAN+rVV10 relaxation, perturbation theory with a field and Allen–Feldman sums in our DFT code (104 atoms): 426 s on 16 vCPUs (AMD EPYC)."]}